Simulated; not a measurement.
{"formula": "ZrSi2O6", "space_group": "C2/c", "property": "vacancy", "of": {"defect": "O vacancy", "site": ["O", "8f", 0.1442, 0.4998, 0.9595], "charge": 0}, "method": {"name": "r²SCAN supercell, relaxed in a fixed cell", "program": "dft", "known_error": "In 25 pure metals the vacancy's energy was 0.3 eV from the measured one on average and up to 1.1 eV off, and O's in twelve oxides 0.8 eV and up to 1.9; no alloy or metallic compound was checked, and of magnetic compounds only two oxides, whose O vacancies were 0.3 and 0.9 eV too high."}, "notes": ["It is in a supercell of 108 atoms that repeats every 10.7 Å.", "In the compound the chemical potential of O is at most its element's, and wherever it is lower, the vacancy costs less by as much.", "Only the neutral defect was calculated, though in a crystal with a gap a charged one may cost less.", "An element's sites are numbered in the order in which the structure lists them.", "The remaining notes are on the crystal's structure and ground state.", "The gap in r²SCAN is typically 20 to 30% too narrow, by our tests."], "values": {"formation_energy_with_its_atom_put_in_its_element_eV": 5.77, "the_same_with_no_atom_moved_eV": 6.63, "element_as": "O₂ molecules", "change_of_net_moment_muB": 0.0}, "structure": {"cell": {"a": 9.901, "b": 9.202, "c": 5.373, "beta": 109.2}, "sites": [["Zr", "4e", 0, 0.1175, 0.25], ["Si", "8f", 0.2011, 0.4208, 0.2432], ["O", "8f", 0.1228, 0.0643, 0.6418], ["O", "8f", 0.1447, 0.2553, 0.2124], ["O", "8f", 0.1442, 0.4998, 0.9595]], "relaxed_in": "r²SCAN", "starting_structure": "a calculated one from the Alexandria database"}, "ground_state": {"method": "r²SCAN", "program": "dft", "energy_above_hull_meV_per_atom": 58, "magnetic_order": "none"}, "notes_on_the_results": {"notes": ["Of the sites that DFT relaxed, the cheapest is O3.", "Relaxing moves the nearest atoms: 2 Si by 0.20 to 0.33 Å inwards. The distances that shorten by 0.4 Å or more, to under 3.6 Å, are 1 Si–Si from 3.06 to 2.50 Å and 2 O–Si from 4.05 to 3.51 Å.", "The crystal's gap in r²SCAN is 5.59 eV, and the vacancy leaves 2.0 electrons in it, about 0.6 eV above the valence band.", "A learned potential (PET-OMat) gave DFT its first guesses, and found no other low minimum by pushing the atoms around this vacancy. From the undistorted crystal, DFT reached the same energy. Also relaxed: O2, 0.51 eV higher (its largest move is Si's 0.30 Å and its highest filled level lies about 1.8 eV above the valence band); O1, 0.79 eV higher (its largest move is Si's 0.25 Å and its highest filled level lies about 1.8 eV above the valence band)."]}, "run_times": {"this_property": ["The learned potential PET-OMat, relaxations of a supercell with a vacancy (107 atoms, 3 defect positions): 2.0 min on 16 vCPUs (AMD EPYC).", "r²SCAN relaxation in a fixed cell, 3 runs (107 atoms, 4 k-points): from 16 s (5 steps) to 22 s (6 steps) on 16 vCPUs (AMD EPYC), summing to 56 s.", "r²SCAN relaxation in a fixed cell, 3 runs (4 k-points): from 1.7 min (107 atoms, 7 steps) to 3.0 min (108 atoms, 6 steps) on 4 vCPUs (Intel Xeon), summing to 7.6 min.", "r²SCAN single point, 11 runs: from 6 s (18 atoms, 24 k-points) to 3.3 min (107 atoms, 4 k-points, spin-polarised) on 4 vCPUs, summing to 16 min.", "r²SCAN single point, 2 runs (107 atoms, 4 k-points, spin-polarised): 33 to 37 s each on 16 vCPUs.", "r²SCAN single point, 3 runs (107 atoms, 4 k-points, spin-polarised): 4 s each on one H100 GPU, summing to 13 s.", "Together these used 2.7 vCPU-hours and 13 s of an H100.", "Its runs, timed or not, include those on the perfect crystal, but not any shared ones behind its element's energy."]}}